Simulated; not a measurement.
{"series": "The residual resistivity of NiSi (MnP type) with Zn on sites of Si", "what_changes": "their number", "about": "These values are gathered from the members' own records, and the series may have further members that aren't given here. A pair of members is compared in the methods that have both. The methods disagree on it if two put it in opposite orders, each by more than any stated margin, and it's otherwise too close to tell if one is within that margin. Signs are counted likewise. A percentage is null where the mean size is within the margin. Agreement between methods doesn't show that they're right.", "quantities": [{"quantity": "the residual resistivity, in µΩ·cm", "methods_and_checks": ["The Kubo–Greenwood formula on plane-wave DFT in VASP, with our own extrapolation from an added scattering rate η to none, in three random supercells of about 200 sites, with their atoms at rest after relaxations by a learned potential and then PBEsol. The cells' scatter leaves a value unsure by several per cent or more, in all the methods alike, so close members' order is unsure. We didn't calculate whether a crystal would hold so much disorder. We compared about 680 of our results with about 3 defects for each 100 sites, in PBEsol, with the dilute limit by another method and program, which they needn't match exactly. In hosts with ample carriers, about 530 defects with no spin gave a median of 0.99 times that limit, with four fifths between 0.78 and 1.22 times, and all between 0.3 and 2.5. Another 70 weak scatterers, whose limit is under 5 µΩ·cm, gave 0.8 to 2.3 times, and 34 that were run with spin 0.2 to 1.9. In semimetals and other hosts with few carriers, 46 gave 0.1 to 3.3 times. That leaves out the cases that we call unresolved and ten whose guests lay in another place, and no larger amount was compared. The functionals share these errors, so their spread is no bound on them. This method narrowly passed its lab check on crystals. r²SCAN (or PBEsol, for three with moments) was off by a factor of 1.32 on average, where our limit for passing is 1.35, against the measured residual resistivities of 21 crystals with 2 to 26% of vacancies or solutes. It gave 0.6 to 1.3 times the measured value, but 3.5 times for one nitride whose perfect crystal is unstable. It put in the right order all ten pairs that differ only in amount, and whose measured values differ by over 20%. None had interstitials or exchanged atoms, and none was of NiAl, TiN, Ru, Mo, Rh or Ir."], "members": [{"member": "3.1 for each 100 of all its sites, which is 6% of its Si sites", "note": "In r²SCAN, PBEsol and LDA the cells differ so much that the value is over 15% unsure. In r²SCAN, PBEsol and LDA a higher range of η moves the value by over 20%.", "r²SCAN": 12.6, "PBEsol": 12.3, "LDA": 12.2}, {"member": "6.2 for each 100 of all its sites, which is 12% of its Si sites", "note": "A cell changed its shape by 5%, which a film's surroundings might not allow.", "r²SCAN": 21.6, "PBEsol": 20.6, "LDA": 20.4}, {"member": "12.0 for each 100 of all its sites, which is 24% of its Si sites", "note": "A cell changed its shape by 9%, which a film's surroundings might not allow. So it may no longer have the named structure.", "r²SCAN": 42.0, "PBEsol": 41.2, "LDA": 41.2}], "agreement": {"margin": 2.0, "all methods": {"on_each_member's_sign": {"agree": 3, "disagree": 0}, "on_each_pair's_order": {"agree": 3, "disagree": 0}}, "PBEsol against r²SCAN": {"on_each_member's_sign": {"agree": 3, "disagree": 0}, "on_each_pair's_order": {"agree": 3, "disagree": 0}, "mean_difference": -0.7, "mean_absolute_difference_as_percent_of_the_mean_size": 2.8, "mean_absolute_difference_in_changes_between_members_as_percent_of_their_mean_size": 2.4}, "LDA against r²SCAN": {"on_each_member's_sign": {"agree": 3, "disagree": 0}, "on_each_pair's_order": {"agree": 3, "disagree": 0}, "mean_difference": -0.8, "mean_absolute_difference_as_percent_of_the_mean_size": 3.1, "mean_absolute_difference_in_changes_between_members_as_percent_of_their_mean_size": 2.7}}}]}